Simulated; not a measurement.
{"formula": "CaPd4P2", "space_group": "P4_2/mnm", "property": "optical response and colour of a metal", "method": {"name": "r²SCAN", "program": "dft", "known_error": "In our tests on 21 metals, its reflectance near 633 nm missed the measured one by 4 percentage points in the median, but by 19 to 28 in copper, TiN and AuAl₂, and in an earlier test by 38 in VN."}, "notes": ["The spectrum is that of independent particles, without local fields or spin–orbit coupling. The free electrons' damping isn't calculated, but taken as 0.1 eV. The transitions between bands are smeared by 0.1 eV, and their lifetimes, which would smooth peaks and dips, are left out.", "A reflectance is a flat surface's at normal incidence, and the colour is that of its mirror reflection in daylight. They and ε are means over polarisations. The film is free-standing and has that mean ε, and the sunlight is AM1.5G. The sphere is far smaller than the wavelength, and a value for a range is a mean over photon energy.", "The lowest plasmon is taken as the first energy at which ε₁ rises through zero with an ε₂ under 2, or under 5 if that zero is sharp. The strongest peak of energy loss can lie far higher. Over 8 eV ε₁ often grazes zero, so the plasmon can be many eV wide, and another zero could have counted. Its energy hasn't been tested against measurement."], "caution": "The crystal's structure or ground state is in some doubt; see the notes after the results.", "values": {"unscreened_plasma_energy_of_free_electrons_eV": 3.85, "least_unscreened_plasma_energy_over_polarisations_eV": 3.64, "polarisation_of_plasmon_and_onset": "along c", "lowest_plasmon_eV": 15.94, "interband_onset_eV": null, "reflectance_percent": {"450 nm": 48, "550 nm": 55, "633 nm": 58, "650 nm": 59}, "permittivity_at_633_nm": {"ε1": -6.3, "ε2": 14}, "interband_ε2": {"0.5 eV": 91, "0.75 eV": 67, "1 eV": 36, "1.25 eV": 23, "1.5 eV": 21, "2 eV": 13, "3 eV": 7.5, "5 eV": 5.7}, "plasmonic_quality_−ε1/ε2_at_633_nm": 0.46, "colour_CIELAB": {"L*": 79, "a*": 1, "b*": 7, "C*": 7}, "sunlight_absorbed_by_an_opaque_piece_percent": 38, "daylight_through_a_10_nm_film_percent": 35, "width_of_hyperbolic_range_eV": 0.0, "absorption_of_a_small_sphere_in_water_um2_per_um3": {"400 to 700 nm": 26, "700 to 1350 nm": 5.8}, "mean_interband_ε2_from_800_to_2500_nm": 45}, "structure": {"cell": {"a": 7.776, "c": 3.715}, "sites": [["Ca", "2a", 0, 0, 0], ["Pd", "8i", 0.1781, 0.5743, 0], ["P", "4f", 0.2723, 0.2723, 0]], "relaxed_in": "r²SCAN", "starting_structure": "a calculated one from the Alexandria database"}, "ground_state": {"method": "r²SCAN", "program": "dft", "energy_above_hull_meV_per_atom": 36, "magnetic_order": "none"}, "notes_on_the_results": {"notes": ["The free electrons' plasma energy is 3.85 eV (3.6 across c and 4.2 along c). The plasmon is given for light polarised along c, where the crystal conducts best. That polarisation's ε₁ first rises through zero at 3.97 eV, but with an ε₂ of 5.7 that is too damped to count as a plasmon. The lowest zero that is sharp, or has little loss, is the plasmon at 15.94 eV.", "For light polarised along c, the ε₂ of the transitions between bands is already over 1 at 0.3 eV, the lowest energy that is looked at, so no onset is given. A clear window, in which it stays under 1 just above the plasmon, is looked for only where the plasmon lies under 5 eV.", "At 633 nm, by axis, ε is −3.8 + 13i across c and −11 + 16i along c. Depending on the polarisation, it reflects 53% across c and 67% along c, a contrast of 14 points.", "The absorption of a small sphere of it in water has no strong, clear peak between 0.5 and 5 eV, but rises to 61 μm² per μm³ by 5 eV. The sphere's plasmon needs ε₁ near −3.5 and a small ε₂.", "From 3.37 eV to 3.97 eV, ε₁ is negative for one polarisation and positive for another. But to count as hyperbolic it has to be larger in size than ε₂ in both, and no such range is 0.05 eV wide. Within that stretch it comes nearest at 3.64 eV, where ε is 0.65 + 6.7i across c and −0.66 + 6.9i along c.", "The remaining notes are on the crystal's structure and ground state.", "The crystal lies 36 meV per atom above another structure of this formula, one built by analogy with a form of CePt₄P₂, in space group Pnma."]}, "run_times": {"this_property": ["r²SCAN single point with independent-particle optics (14 atoms, 252 k-points, 63-point k-mesh for the optics, 212 bands, k·p interpolation between the k-points): 2.2 min on 4 vCPUs (AMD EPYC)."]}}